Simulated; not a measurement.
{"formula": "HfZr2NiCu2In3", "space_group": "Amm2", "property": "orbital make-up of the electronic states", "method": {"name": "r²SCAN, with Löwdin's projections of the states", "program": "our DFT code", "known_error": "In our tests on 61 crystals, our DFT code and VASP agreed within 0.05 eV on a centre and 1 point on a share nine times in ten, but another choice of orbitals often changes a share by 10 to 60% of itself, and typically moves a centre by 0.1 eV, or by 0.3 for an early metal's d and 0.7 for a metal's p."}, "notes": ["Our DFT code projects the states on free atoms' orbitals, made orthogonal by Löwdin's method, and our own script averages over energy, so counts and shares are approximate.", "A shell's centre is the mean energy of the middle 80% of its filled states, over all its element's atoms, and its marks are the means around their 10% and 90% points. Its count includes its share of the bonds, so a formally empty shell has one too.", "Energies are from the Fermi level, and states are counted down to −12 eV, or −17 for Hf 5d, Zr 4d, In 5s and In 5p. A shell may have gaps between its marks, so its centre is a mean and needn't be a level. Weight in a distant band can pull a mark far out, and the centre too.", "Densities of states are of both spins, and are converged to about 5%, except beside narrow peaks and in dips. Those at the Fermi level are averaged over about 0.1 eV, so beside a steep edge they take in its tail.", "The rest of the states lies in shells that aren't named, such as most elements' outer s, or in no orbital, as between the atoms. Most metals' empty p shells aren't projected on, so their neighbours' counts and shares take in part of that weight.", "These states are calculated without spin–orbit coupling, which would split Hf 5d and In 5p."], "structure": {"cell": {"a": 4.01, "b": 11.8, "c": 6.864}, "sites": [["Hf", "2a", 0, 0, 0], ["Zr", "4d", 0, 0.2043, 0.3882], ["Ni", "2a", 0, 0, 0.5978], ["Cu", "4e", 0.5, 0.1646, 0.0912], ["In", "2b", 0.5, 0, 0.3393], ["In", "4e", 0.5, 0.1282, 0.7192]], "relaxed_in": "r²SCAN", "starting_structure": "a calculated one from the Open Quantum Materials Database"}, "values": {"filled_shells": {"Hf 5d": {"electrons_per_atom": 3.0, "centre_eV": -2.0, "lower_mark_eV": -5.3, "upper_mark_eV": -0.3}, "Zr 4d": {"electrons_per_atom": 3.1, "centre_eV": -1.82, "lower_mark_eV": -4.9, "upper_mark_eV": -0.3}, "Ni 3d": {"electrons_per_atom": 8.9, "centre_eV": -2.04, "lower_mark_eV": -2.9, "upper_mark_eV": -1.1}, "Cu 3d": {"electrons_per_atom": 9.6, "centre_eV": -3.41, "lower_mark_eV": -3.9, "upper_mark_eV": -2.6}, "In 5s": {"electrons_per_atom": 1.1, "centre_eV": -6.38, "lower_mark_eV": -8.8, "upper_mark_eV": -2.5}, "In 5p": {"electrons_per_atom": 2.6, "centre_eV": -2.96, "lower_mark_eV": -6.5, "upper_mark_eV": -0.6}}, "states_at_the_fermi_level_per_eV_per_atom": 0.41, "mean_states_per_eV_per_atom_in_ranges_from_the_fermi_level": {"−1.5 to 0 eV": 0.76, "−0.3 to 0 eV": 0.55, "0 to 0.3 eV": 0.37, "0 to 1.5 eV": 0.56}, "shares_at_the_fermi_level_percent": {"Zr 4d": 46, "Hf 5d": 19, "In 5p": 13, "Cu 3d": 8, "Ni 3d": 6, "In 5s": 1, "the rest": 7}, "states_at_the_fermi_level_per_eV_per_atom_of_its_element": {"Hf 5d": 0.7, "Zr 4d": 0.86, "Ni 3d": 0.22, "Cu 3d": 0.15, "In 5s": 0.008, "In 5p": 0.17}}, "ground_state": {"method": "r²SCAN", "program": "our DFT code", "energy_above_hull_meV_per_atom": 34, "magnetic_order": "none"}, "notes_on_the_results": {"notes": ["Within 1.5 eV of the Fermi level the density of states, per eV and atom and averaged over about 0.1 eV, is highest (1.03) at +1.05 eV. Within 1.5 eV of the Fermi level it is lowest (0.27) at +0.40 eV."]}, "run_times": {"this_property": ["Our DFT code, r²SCAN single point with density of states (9 atoms, 324 k-points, 1,936-point k-mesh for the density of states): 49 s on 16 vCPUs (AMD EPYC)."]}}